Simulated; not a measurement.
{"material": "amorphous Ge₂₃In₁₇Se₆₀", "nominal_atomic_percent": {"Ge": 23.0, "In": 17.0, "Se": 60.0}, "how_its_cells_were_made": "A learned potential (a NEP) cooled 6 melts of about 100 atoms (starting temperature 1200 K) at 0.7 to 6.3 K/ps, under 0.3 GPa, and another, PET-MAD, annealed them. VASP, in r²SCAN+rVV10 without spin, then relaxed each glass's atoms and volume at 0 K. The melts were cooled under a load, which was chosen to bring six trial glasses near their measured densities. So fast a quench leaves more disorder than a real glass has, and the composition may really crystallise or unmix.", "cell": "Number 2 of 6. One cell's values scatter about the glass's.", "atoms_in_the_cell": {"Ge": 24, "In": 18, "Se": 62}, "structure": {"method": "A learned potential's quench, last relaxed in r²SCAN+rVV10 by our DFT code.", "cubic_cell_side_angstrom": 14.217, "positions_angstrom": {"Ge": [[11.32, 2.12, 1.34], [10.84, 9.2, 2.58], [9.58, 14.15, 1.31], [14.2, 8.57, 9.88], [6.62, 10.46, 5.56], [5.01, 1.4, 0.85], [6.13, 6.51, 4.81], [5.77, 5.36, 13.37], [7.16, 5.4, 10.34], [10.15, 9.69, 10.65], [9.23, 2.33, 4.31], [4.34, 0.19, 8.08], [8.39, 7.04, 4.13], [11.58, 6.18, 10.36], [5.9, 3.88, 6.6], [11.64, 3.3, 8.31], [12.37, 7.35, 5.29], [6.55, 9.65, 12.48], [3.85, 12.82, 4.31], [1.32, 5.93, 5.41], [13.07, 8.37, 13.27], [2.22, 1.63, 13.18], [12.71, 0.89, 12.38], [12.51, 0.09, 8.62]], "In": [[8.78, 7.4, 7.38], [10.7, 12.56, 4.57], [7.21, 11.53, 9.0], [2.82, 7.96, 12.51], [8.31, 2.41, 13.2], [1.3, 1.15, 9.78], [7.22, 0.29, 5.95], [3.51, 11.14, 0.71], [0.85, 1.19, 2.04], [0.69, 7.38, 2.52], [3.89, 10.69, 10.16], [12.89, 3.11, 4.14], [5.07, 2.43, 11.0], [2.82, 7.35, 8.74], [13.91, 10.94, 2.38], [9.36, 12.61, 12.36], [6.11, 8.36, 1.78], [0.24, 13.56, 5.23]], "Se": [[12.73, 4.18, 10.35], [5.01, 10.78, 7.71], [8.88, 9.16, 5.08], [4.35, 6.86, 0.39], [3.12, 13.49, 2.08], [0.65, 14.18, 13.79], [4.15, 4.71, 11.8], [13.35, 4.95, 5.96], [10.69, 3.19, 13.45], [1.1, 6.67, 10.73], [11.25, 6.95, 12.63], [5.88, 11.93, 3.64], [12.29, 6.99, 2.77], [10.57, 1.19, 9.28], [7.66, 14.1, 13.7], [4.62, 8.05, 10.49], [12.33, 7.74, 8.66], [2.46, 10.6, 12.59], [13.31, 13.41, 2.81], [13.61, 13.42, 10.54], [13.55, 3.38, 1.62], [8.99, 10.07, 12.96], [12.65, 12.6, 6.93], [3.67, 2.38, 8.79], [9.86, 5.8, 5.53], [8.4, 7.1, 1.78], [9.47, 11.92, 2.34], [13.45, 10.01, 11.59], [6.51, 3.59, 0.59], [4.29, 0.51, 12.64], [6.59, 0.04, 8.68], [1.54, 9.67, 8.49], [1.17, 2.98, 11.62], [6.01, 11.83, 11.37], [9.74, 12.13, 9.85], [7.63, 0.93, 3.33], [7.59, 2.83, 10.71], [6.23, 6.48, 7.18], [8.61, 12.32, 6.32], [2.8, 5.34, 7.14], [11.47, 13.33, 13.69], [8.28, 2.75, 6.48], [4.49, 0.62, 5.65], [6.1, 10.68, 0.6], [8.09, 8.95, 9.37], [10.29, 3.93, 2.95], [2.6, 13.17, 9.04], [2.01, 9.8, 2.44], [1.06, 1.76, 4.65], [2.88, 2.82, 0.92], [12.22, 10.09, 0.49], [9.54, 5.49, 9.29], [2.15, 11.83, 5.55], [12.31, 10.32, 4.42], [5.55, 4.34, 4.19], [0.7, 8.18, 5.28], [2.11, 5.34, 3.3], [13.89, 1.9, 7.84], [11.16, 1.1, 5.05], [4.92, 8.42, 4.1], [7.77, 6.28, 12.55], [0.66, 7.01, 14.06]]}}, "density": {"method": "The volume that VASP's r²SCAN+rVV10 gave after the learned potential's quench.", "known_error": "It was about 4% under the measured density in 32 chalcogenide glasses and films.", "g_per_cm3": 5.03}, "thermal_conductivity": {"method": "Calculated by the harmonic theory of Allen and Feldman, in r²SCAN+rVV10 without spin, by our plane-wave PAW DFT code. That relaxed the cell's atoms again at its volume, to 0.003 eV/Å, and found its force constants by perturbation theory, at 300 eV and Γ. They were interpolated to 4×4×4 wavevectors, with the long-ranged forces of the Born charges. A mode's diffusivity sums its couplings to the others by the heat flux, and we gave that sum's delta function a Gaussian's standard deviation of 0.4 meV, which is four spacings of the lower half of the modes. The modes have Bose–Einstein statistics, and the structure is frozen at every temperature. Anharmonicity, the long free paths of sound waves, any electrons' heat and a film's interfaces are left out.", "known_error": "It usually reads low, and it failed its check on changes. For about 35 chalcogenide glasses and films at room temperature, it gave a median of about 0.75 of the measured value, and 0.6 to 1.15 for eight in ten. Most bulk selenides read about 0.7, as did Ge₂Sb₂Te₅, the best-measured film, while one laboratory's films and two Te-rich glasses mostly read high. It followed the changes among bulk Ge–Ga–Se glasses, but among like tellurides it did worse than assuming none. Other temperatures are unchecked, and many such glasses soften or crystallise below 600 K.", "at_300_k_w_per_m_k": 0.201, "along_x_y_and_z_at_300_k_w_per_m_k": [0.208, 0.181, 0.215], "by_temperature_w_per_m_k": {"100 K": 0.177, "150 K": 0.191, "200 K": 0.197, "250 K": 0.2, "300 K": 0.201, "400 K": 0.203, "500 K": 0.204, "600 K": 0.204}}, "dielectric_response": {"method": "Perturbation theory in r²SCAN+rVV10 by our DFT code, on one shifted k-point, with the ions' part from the harmonic modes at Γ. One soft mode can dominate that part in a cell.", "known_error": "These weren't checked against measurements, and defect levels in a quenched cell's gap can inflate them. In 99 chalcogenide cells the electronic constant was a median 6% above that of a method in VASP, and the static one 9%.", "electronic_dielectric_constant": 8.91, "static_dielectric_constant": 17.7, "mean_born_charges_e": {"Ge": 2.5, "In": 3.08, "Se": -1.86}}, "notes_on_the_results": {"remarks": ["3 of the 6 melts showed Bragg peaks at first, and ended amorphous only when cooled again, faster."]}, "run_times": ["r²SCAN+rVV10 relaxation, perturbation theory with a field and Allen–Feldman sums in our DFT code (104 atoms): 1,284 s on 16 vCPUs (AMD EPYC)."]}